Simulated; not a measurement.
{"formula": "C10H10OS", "space_group": "P-1", "property": "refractive index and optical absorption", "method": {"name": "r²SCAN+rVV10 by independent particles, moved to HSE06's gap, without excitons, local fields, phonons or spin–orbit coupling", "program": "dft", "known_error": "In our tests on three crystals of molecules or rare-gas atoms the refractive index was 6 to 9% too high, partly because their relaxed cells are denser than the measured ones."}, "notes": ["Local fields, which are strong in a molecule or a molecular ion, would lower the index most along its bonds, and can halve the birefringence, though they hardly changed a carbonate's.", "The onsets rest on HSE06's gap, which is too narrow in such crystals, and leave out excitons, which lower a real edge and so take back much of that error, or reverse it. In our two tests, that gap lay 0.3 and 0.4 eV above the measured edge of absorption.", "Coordinates of k are in the reciprocal axes of the conventional cell.", "The remaining notes are on the crystal's structure and ground state.", "In a crystal of molecules, the gap in r²SCAN+rVV10 was typically 35 to 45% narrower than by G₀W₀ in our tests."], "values": {"refractive_index_at_long_wavelengths": 1.79, "electronic_permittivity": 3.19, "refractive_index_at_589_nm": 1.83, "refractive_index_at_589_nm_by_polarisation": {"at 38° from c": 1.65, "at 5° from a": 1.87, "at 41° from b": 1.96}, "birefringence_at_long_wavelengths": 0.278, "birefringence_at_589_nm": 0.311, "abbe_number": 25, "onset_of_direct_absorption_at_1_per_μm_eV": 4.81, "onset_above_band_gap_eV": 0.05, "onset_of_direct_absorption_at_10_per_μm_eV": 4.95, "direct_absorption_at_589_nm_per_μm": 0, "efficiency_of_an_ideal_solar_cell_0.5_μm_thick_by_direct_absorption_percent": 0.0}, "structure": {"cell": {"a": 6.618, "b": 7.764, "c": 8.409, "alpha": 92.55, "beta": 91.1, "gamma": 95.51}, "sites": [["C", "2i", 0.0205, 0.1345, 0.3315], ["C", "2i", 0.0696, -0.0004, 0.2296], ["C", "2i", 0.0817, 0.1303, 0.8205], ["C", "2i", 0.152, 0.7155, 0.0305], ["C", "2i", 0.1775, 0.8567, 0.6177], ["C", "2i", 0.2812, 0.1221, 0.771], ["C", "2i", 0.2888, 0.5202, 0.62], ["C", "2i", 0.3282, 0.9861, 0.6709], ["C", "2i", 0.4169, 0.3784, 0.1692], ["C", "2i", 0.4503, 0.5739, 0.7341], ["H", "2i", 0.1387, 0.234, 0.3716], ["H", "2i", 0.143, 0.5984, 0.954], ["H", "2i", 0.1474, 0.4778, 0.6781], ["H", "2i", 0.2065, 0.8266, 0.9625], ["H", "2i", 0.2244, 0.9965, 0.1911], ["H", "2i", 0.2543, 0.7019, 0.1317], ["H", "2i", 0.3288, 0.4114, 0.5435], ["H", "2i", 0.2973, 0.3392, 0.0841], ["H", "2i", 0.3965, 0.2247, 0.8102], ["H", "2i", 0.4827, 0.9805, 0.6321], ["O", "2i", 0.0498, 0.2696, 0.9164], ["S", "2i", 0.2379, 0.6894, 0.4822]], "relaxed_in": "r²SCAN+rVV10", "starting_structure": "a measured one from the Crystallography Open Database"}, "ground_state": {"method": "r²SCAN+rVV10", "program": "dft", "energy_above_hull_meV_per_atom": 273, "magnetic_order": "none"}, "notes_on_the_results": {"notes": ["Every transition is moved up by 0.89 eV, which makes the least direct gap 4.81 eV, as in HSE06. The band gap in HSE06 is 4.76 eV, and without phonons nothing is absorbed between the two.", "The transition across r²SCAN+rVV10's least direct gap, at a point near k = (0.33, 0.05, 0.13), is weak: its Kane energy 2|p|²/m is 0.31 eV, as a mean over polarisations. The first transition at that point whose mean Kane energy is 1 eV or more lies 0.55 eV higher.", "Some polarisation reaches 1 per μm at 4.81 eV, and at 4.96 eV all of them do, a spread of 0.15 eV. The first polarisation lies at 9° from a and the last at 36° from b, 80° apart.", "Up to 12 eV, the mean ε₂, smoothed by 0.1 eV, has peaks of 4.7 at 5.4 eV, 3.9 at 6.1 eV and 3.3 at 7.5 eV.", "The remaining notes are on the crystal's structure and ground state.", "Its volume ends 8% smaller than in the measured structure from which it began. The calculation leaves out thermal and zero-point expansion."]}, "run_times": {"this_property": ["HSE06 single point with band energies (44 atoms, 18 k-points, bands at 9 k-points): 18 s on 16 vCPUs (AMD EPYC).", "r²SCAN+rVV10 single point with independent-particle optics (44 atoms, 48 k-points, 12-point k-mesh for the optics, 167 bands, k·p interpolation between the k-points): 47 s on 16 vCPUs (Intel Xeon).", "r²SCAN+rVV10 single point with independent-particle optics (44 atoms, 48 k-points, 1 k-point for the optics, 67 empty bands): 29 s on 16 vCPUs (Intel Xeon).", "Together these used 25 vCPU-minutes."]}}